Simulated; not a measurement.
{"formula": "FrRbAt2", "space_group": "R-3m", "property": "effective masses", "method": {"name": "r²SCAN+rVV10 without spin–orbit coupling or phonons, as the bare bands' conductivity masses, averaged over each edge's carriers at 300 K", "program": "The DFT code and BoltzTraP2 26.3.1", "known_error": "Without spin–orbit coupling, masses in compounds of Tl, Pb, Bi, Po or At can be far off, and in our tests on two lead chalcogenides were about four times the measured ones or more."}, "notes": ["A carrier's mass is the harmonic mean over directions.", "The distance to the next band is the least at one k-point, among the states within 0.1 eV of the edge.", "Spin–orbit coupling on its heavy atoms can change the masses markedly.", "The remaining notes are on the crystal's structure and ground state.", "Nearly all the compounds of At and Fr from which the hull is built are copies of like elements' compounds, so a missing competing phase is likelier than usual.", "Spin–orbit coupling, left out unless a result names it, is strong in At. In our r²SCAN tests it raised four astatides' formation energies by 0.2 eV per At atom, lowered KAtF₄'s by as much, and narrowed the astatides' gaps by up to 0.9 eV.", "The gap in r²SCAN+rVV10 is typically 20 to 30% too narrow, by our tests.", "With spin–orbit coupling a gap in r²SCAN+rVV10 is usually too narrow, so it needn't be nearer the real one than the gap without."], "structure": {"cell": {"a": 5.437, "c": 26.947}, "sites": [["Fr", "3a", 0, 0, 0], ["Rb", "3b", 0, 0, 0.5], ["At", "6c", 0, 0, 0.2432]], "relaxed_in": "r²SCAN+rVV10", "starting_structure": "a guess, made by putting other elements into another crystal's structure, with its cell estimated from like compounds, by learned potentials and a fit to DFT's volumes"}, "values": {"electron_mass_mₑ": 0.28, "electron_density_of_states_mass_mₑ": 0.28, "effective_density_of_conduction_states_at_300_K_per_cm3": 3.7e+18, "conduction_bottom_at": "Γ", "distance_to_the_next_conduction_band_eV": 1.98, "hole_mass_mₑ": 2.3, "hole_masses_by_direction_mₑ": {"in the ab plane": 2.3, "along c": 2.4}, "hole_density_of_states_mass_mₑ": 3.9, "effective_density_of_valence_states_at_300_K_per_cm3": 2e+20, "valence_top_at": "Γ", "distance_to_the_next_valence_band_eV": 0.0}, "ground_state": {"method": "r²SCAN+rVV10", "program": "dft", "energy_above_hull_meV_per_atom": 32, "magnetic_order": "none"}, "run_times": {"this_property": ["r²SCAN+rVV10 single point with band energies, 2 runs (4 atoms, 49 k-points): 25 s (bands at 38 k-points) and 30 s (bands at 35 k-points) on 4 vCPUs (Intel Xeon).", "r²SCAN+rVV10 single point with band energies, 4 runs (4 atoms, 49 k-points): from 6 s (bands at 219 k-points) to 17 s (bands at 320 k-points) on 16 vCPUs, summing to 55 s.", "BoltzTraP2, band interpolation and Boltzmann transport (4 atoms, 6 bands, 453 irreducible k-points): 12 s on 4 vCPUs (Intel Xeon).", "Together these used 19 vCPU-minutes."]}}